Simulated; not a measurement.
{"material": "amorphous Co₆₆Si₂₀B₁₄", "nominal_atomic_percent": {"B": 14.0, "Co": 66.0, "Si": 20.0}, "how_its_cells_were_made": "The learned potential PET-OMat-S 1.0 cooled 4 melts of about 100 atoms (starting temperature 2400 to 2600 K) at 67 to 70 K/ps, with its pressure corrected to DFT's, to 45% of their starting temperature, and then to 300 K in a few ps. VASP, in r²SCAN at one k-point, with collinear spin from a ferromagnetic start, then relaxed each glass's atoms and volume at 0 K. So fast a quench leaves more disorder than a real glass has, and the composition may really crystallise or unmix.", "cell": "Number 4 of 4. One cell's values scatter about the glass's.", "atoms_in_the_cell": {"B": 14, "Co": 66, "Si": 20}, "structure": {"method": "A learned potential's quench, relaxed in r²SCAN by VASP.", "cubic_cell_side_angstrom": 10.049, "positions_angstrom": {"B": [[2.26, 6.73, 0.32], [4.52, 2.75, 3.7], [4.01, 9.02, 2.81], [7.16, 6.69, 2.01], [1.38, 4.32, 2.01], [3.76, 3.95, 4.96], [8.99, 9.19, 0.92], [0.91, 2.58, 9.4], [4.13, 3.39, 1.94], [8.87, 8.82, 6.72], [1.93, 2.51, 5.45], [5.12, 5.03, 1.41], [3.78, 10.05, 4.38], [5.88, 6.18, 8.46]], "Co": [[8.95, 4.9, 1.15], [7.69, 2.25, 5.93], [9.31, 8.46, 8.88], [4.74, 3.68, 10.0], [3.71, 1.1, 2.7], [1.95, 0.69, 9.47], [3.11, 5.22, 1.63], [6.43, 1.58, 9.51], [2.3, 5.94, 8.35], [8.08, 4.6, 4.81], [1.95, 9.3, 3.31], [2.36, 4.3, 6.36], [3.49, 8.03, 4.75], [9.56, 0.81, 9.9], [2.67, 2.66, 0.77], [7.53, 8.61, 2.38], [5.69, 3.73, 5.74], [0.16, 7.17, 6.97], [5.48, 9.66, 1.53], [2.21, 0.43, 5.58], [6.6, 5.84, 0.27], [7.49, 0.7, 3.72], [0.08, 4.39, 3.43], [6.46, 6.62, 4.15], [7.02, 9.8, 5.94], [1.16, 4.51, 0.1], [8.72, 7.2, 0.77], [1.23, 1.6, 3.84], [5.78, 2.26, 1.99], [0.82, 6.28, 1.82], [7.05, 7.93, 7.86], [8.03, 0.33, 7.86], [8.25, 2.68, 2.03], [9.39, 0.61, 5.55], [5.27, 9.73, 8.63], [4.78, 4.7, 3.42], [4.21, 7.57, 7.69], [6.93, 4.79, 2.47], [3.42, 8.68, 0.57], [5.1, 7.08, 2.1], [0.4, 2.66, 1.52], [1.73, 2.08, 7.43], [0.9, 7.08, 4.33], [7.36, 9.29, 9.84], [0.37, 4.45, 7.84], [2.47, 5.51, 4.04], [5.74, 9.04, 3.95], [0.56, 9.84, 7.55], [4.59, 9.83, 6.25], [2.58, 3.31, 3.27], [4.19, 6.2, 9.78], [8.97, 3.3, 9.44], [8.55, 8.59, 4.55], [8.73, 6.35, 3.24], [8.22, 5.87, 8.59], [0.11, 3.12, 5.76], [4.45, 4.89, 7.68], [4.05, 1.89, 8.37], [4.37, 5.83, 5.52], [6.54, 5.76, 6.64], [6.48, 3.77, 8.22], [3.79, 2.23, 5.97], [5.45, 1.3, 4.61], [9.6, 0.37, 2.54], [0.95, 8.75, 0.84], [1.85, 8.19, 8.78]], "Si": [[2.36, 6.72, 6.29], [8.3, 6.76, 5.76], [5.9, 1.59, 7.09], [9.87, 8.2, 2.7], [2.69, 3.73, 8.67], [1.69, 0.76, 1.65], [6.96, 3.61, 0.45], [4.24, 1.07, 0.39], [0.31, 5.3, 5.61], [9.17, 2.33, 3.97], [0.72, 8.91, 5.44], [0.28, 6.42, 9.35], [2.95, 9.87, 7.69], [8.33, 4.18, 7.03], [9.57, 1.96, 7.65], [5.67, 7.83, 5.94], [2.73, 7.32, 2.51], [5.62, 7.92, 9.95], [6.77, 3.02, 3.87], [7.53, 0.72, 1.39]]}}, "density": {"method": "The volume that VASP's r²SCAN gave after the learned potential's quench.", "known_error": "Against 31 measured amorphous metals it was 3% high on average, and its root-mean-square error in a change was 9%.", "g_per_cm3": 7.53}}